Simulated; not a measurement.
{"formula": "MgHf2Ag", "space_group": "P4mm", "property": "Bader charges", "method": {"name": "r²SCAN, with Bader's analysis of the density", "program": "our DFT code", "known_error": "In our tests on over 100 crystals, our DFT code's and VASP's mean charges of an element differed by 0.01 e in the median, and by about 0.3 e at most, in perchlorates, where our DFT code's match a calculation with all the electrons."}, "notes": ["A Bader charge is not an oxidation state: in a salt it's usually smaller, and in an alloy it also counts how the atoms share the space.", "Our own script averages the atoms' charges, and gives any maximum of the density on a bond between two like atoms of a non-metal or metalloid to those atoms.", "Electrons between the atoms, as in an electride, count as an atom's unless the density has a maximum there.", "The values leave out spin–orbit coupling."], "caution": "Some of these results are doubtful; see the notes after them.", "values": {"mean_charges_e": {"Mg": 1.4, "Hf": null, "Ag": -1.48}, "mean_basin_volumes_Å3": {"Mg": 7.5, "Hf": 23.1, "Ag": 27.3}, "electrons_outside_the_atoms_per_formula_unit": null}, "structure": {"cell": {"a": 3.176, "c": 8.177}, "sites": [["Mg", "1a", 0, 0, 0], ["Hf", "1a", 0, 0, 0.4558], ["Hf", "1b", 0.5, 0.5, 0.7077], ["Ag", "1b", 0.5, 0.5, 0.2128]], "relaxed_in": "r²SCAN", "starting_structure": "a calculated one from the Alexandria database"}, "ground_state": {"method": "r²SCAN", "program": "our DFT code", "energy_above_hull_meV_per_atom": 8, "magnetic_order": "none"}, "notes_on_the_results": {"notes": ["The density has maxima away from the nuclei, whose 0.30 electrons per formula unit belong to no atom.", "Some are so faint that a small change of the density could remove them. Hf has +0.19 e with them and about +0.04 without, so its charge is not settled."]}, "run_times": {"this_property": ["Our DFT code, r²SCAN single point with Bader charges (4 atoms, 2,560 k-points): 51 s on 4 vCPUs (AMD EPYC)."]}}